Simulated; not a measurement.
{"formula": "CaY2Se3", "space_group": "P-3m1", "property": "electric field gradients and quadrupole couplings", "method": {"name": "r²SCAN", "program": "dft", "known_error": "In our tests on 74 crystals, 83 quadrupole couplings of various elements lay typically 10% from the measured ones, and within 25% four times in five, though small ones can be far off."}, "notes": ["The gradients are for atoms at rest. Vzz is the tensor's principal value of largest size. A coupling is the size of eQVzz/h, for the isotope's tabulated quadrupole moment Q (Stone, IAEA, INDC(NDS)-0833, 2021). A site's number counts its element's sites in the structure's order."], "caution": "Some of these results are doubtful; see the notes after them.", "values": {"sites": {"Ca": {"Vzz_1e21_V_per_m2": -0.07, "asymmetry": 0.0, "Vzz_axis": "along c", "isotope": "43Ca", "quadrupole_coupling_size_MHz": 0.07, "highest_NQR_line_MHz": 0.015}, "Y": {"Vzz_1e21_V_per_m2": 0.06, "asymmetry": 0.0}, "Se1": {"Vzz_1e21_V_per_m2": -0.56, "asymmetry": 0.0}, "Se2": {"Vzz_1e21_V_per_m2": 0.22, "asymmetry": 0.0}}}, "structure": {"cell": {"a": 4.115, "c": 10.051}, "sites": [["Ca", "1a", 0, 0, 0], ["Y", "2d", "1/3", "2/3", 0.3465], ["Se", "1b", 0, 0, 0.5], ["Se", "2d", "1/3", "2/3", 0.8286]], "relaxed_in": "r²SCAN", "starting_structure": "a calculated one from the Open Quantum Materials Database"}, "ground_state": {"method": "r²SCAN", "program": "dft", "energy_above_hull_meV_per_atom": 0, "magnetic_order": "none"}, "notes_on_the_results": {"notes": ["At Y, Se1 and Se2, a coarser mesh of k-points may change the gradient by up to a quarter, or by 0.04 × 10²¹ V/m² where it is small."]}, "run_times": {"this_property": ["r²SCAN single point with electric field gradients (6 atoms, 3,087 k-points): 8 s on 16 vCPUs (AMD EPYC).", "r²SCAN single point with electric field gradients (6 atoms, 1,701 k-points): 20 s on 4 vCPUs (AMD EPYC).", "Together these used 3.5 vCPU-minutes."]}}